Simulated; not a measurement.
{"formula": "BaCa2Si3O9", "space_group": "P-1", "property": "point defect", "of": {"defect": "O vacancy", "site": ["O", "2i", 0.2275, 0.601, 0.8755]}, "method": {"name": "r²SCAN supercell at one k-point, searched from several starting structures in PBEsol, corrected for its size, and set against HSE06's band edges", "program": "VASP 6.6.1, with our DFT code for the band edges and the permittivity, and pydefect 0.10.1 for the correction", "known_error": "Seven anion vacancies' levels were 0.6 eV from measured ones on average; formation energies were 0.5 eV off for Schottky and Frenkel pairs, nearly all in halides, and a like calculation of neutral oxygen vacancies was 0.8 eV off."}, "notes": ["The remaining notes are on the crystal's structure and ground state.", "The gap in r²SCAN is typically 20 to 30% too narrow, by our tests."], "caution": "Some of these results are doubtful; see the notes after them.", "structure": {"cell": {"a": 6.693, "b": 6.759, "c": 9.622, "alpha": 88.28, "beta": 69.79, "gamma": 77.73}, "sites": [["Ba", "2i", 0.1691, 0.4515, 0.1514], ["Ca", "2i", 0.2261, 0.9379, 0.8277], ["Ca", "2i", 0.2749, 0.2208, 0.4891], ["Si", "2i", 0.2306, 0.7351, 0.4809], ["Si", "2i", 0.2917, 0.9413, 0.1951], ["Si", "2i", 0.3766, 0.4036, 0.7764], ["O", "2i", 0.0385, 0.6407, 0.5866], ["O", "2i", 0.138, 0.8618, 0.3548], ["O", "2i", 0.1534, 0.0087, 0.0892], ["O", "2i", 0.2275, 0.601, 0.8755], ["O", "2i", 0.2337, 0.2669, 0.7366], ["O", "2i", 0.337, 0.8729, 0.5557], ["O", "2i", 0.4001, 0.1134, 0.2328], ["O", "2i", 0.4252, 0.5454, 0.3722], ["O", "2i", 0.4826, 0.7298, 0.1242]], "relaxed_in": "r²SCAN", "starting_structure": "a measured one from the Crystallography Open Database"}, "values": {"host_band_gap_eV": 6.51, "stable_charges": [2, 0, -1], "further_charges_may_be_stable": true, "transition_levels": [{"charges": "+2/0", "above_valence_band_eV": 2.55, "below_conduction_band_eV": 3.96}, {"charges": "0/-1", "above_valence_band_eV": 6.23, "below_conduction_band_eV": 0.28}], "formation_energy_with_fermi_level_at_valence_band_top_eV": {"+2": -4.01, "+1": -1.42, "0": 1.09, "-1": 7.32, "-2": 14.15}, "formation_energy_with_fermi_level_in_mid_gap_eV": 1.09, "growth_for_these_energies": {"favours_the_defect": "most", "chemical_potentials_from_elements_at_0_K_eV": {"O": -4.78}, "in_equilibrium_with": ["elemental Si", "solid Ca₂SiO₄ from the Materials Project", "solid Ba₃CaSi₂O₈ from Alexandria"]}, "opposite_growth": {"chemical_potentials_from_elements_at_0_K_eV": {"O": -1.1}, "in_equilibrium_with": ["O₂ gas at 1000 K and 1 bar"], "adds_to_formation_energy_eV": 3.68}, "unpaired_electrons": {"+2": 0, "0": 0, "-1": 1}, "capture_of_a_carrier": {"charge_before": 2, "captures": "electron", "zero_phonon_line_eV": 3.92, "relaxation_energy_eV": 3.12, "mean_phonon_energy_meV": 22, "huang_rhys_factor": 144.4, "classical_barrier_to_nonradiative_capture_eV": 0.05, "emission_peak_if_radiative_eV": null, "emission_width_at_300_K_eV": null}}, "ground_state": {"method": "r²SCAN", "program": "our DFT code", "energy_above_hull_meV_per_atom": 0, "magnetic_order": "none"}, "notes_on_the_results": {"notes": ["Charges from +2 to −2 were calculated, in a supercell of 90 atoms whose images lie 10.5 Å apart. There, at one mean-value k-point, away from Γ, VASP relaxed 13 defect structures with PBEsol, and then, with r²SCAN, the best at each charge that the defect held. A relaxation stops, often at its first step in the second functional, once it is predicted to gain under 4 meV more in the first or 8 meV in the second, and that gain is counted. One that runs out of steps may have up to 50 meV left. The size correction (after Kumagai and Oba) uses a static permittivity of 8.8 to 12.1 by axis. Of three sites it is on the one that is lowest at a charge of +2, by 0.35 and 0.81 eV in PBEsol. Its other charges were started only there, and on another site its levels may differ. Of the nine sites that O has, only three were calculated.", "Aligned by the mean electrostatic potential, HSE06's valence-band top lies 0.81 eV below r²SCAN's, and its conduction-band bottom 0.24 eV above r²SCAN's, whose gap is 5.47 eV with the supercell's settings. Unless it is said below, a deep level stays put while those edges move, so its depth changes by that edge's shift.", "The level (+2/0) takes more than one electron at once, but there the charge +1 lies 0.04 eV higher, so near that a negative U isn't shown.", "At a charge of +2, one O atom nearby moves 1.0 Å, to lie between two empty sites, and then has 1 Si at 1.55 Å, while 2 other O atoms move 0.7 to 0.9 Å. At a charge of 0, its nearest Si (at first 1.59 Å away) moves about 0.2 Å inwards. At a charge of −1, with one unpaired electron and 53% of the atoms' spin on two Ba, its nearest Si (at first 1.59 Å away) moves about 0.2 Å inwards.", "At a charge of +2 the defect can capture an electron from the conduction-band bottom, which frees 3.92 eV. The atoms then move, by 9.8 amu^½ Å in mass-weighted distance, and give 3.12 eV to phonons, so the emission peaks at 0.80 eV. Of that relaxation, 0.39 eV is the correction for the cell's size, mostly for the ions' polarisation beyond it. The motion and its forces are only those within the cell. By the forces that set off that motion, the phonons' mean energy is 22 meV, and so the Huang–Rhys factor is 144. That makes the band 0.61 eV wide at half its height in the cold, and 0.97 eV at 300 K. The two states' parabolas cross 0.05 eV up, which is the classical barrier to capture without light. Any error in HSE06's gap passes into these energies. This capture is at the level (+2/+1), 2.59 eV above the valence-band top and 3.92 eV below the conduction-band bottom. That isn't among the levels above, since the state at a charge of +1 misses being stable by 0.04 eV where it comes nearest. In that state, with one unpaired electron and 66% of the atoms' spin on one Si and one O, its nearest Si (at first 1.59 Å away) moves by under 0.05 Å on average. Stiff modes rule the phonons' mean energy, so the Huang–Rhys factor is a lower bound. By these energies so much of what the capture frees goes to phonons that it would hardly give light, so its peak and width are only for information. In our tests in GaN, this method's emission peaks were 0.15 to 0.9 eV too low.", "O₂ is taken as no richer than at 1000 K and 1 bar, and all else is at 0 K. With the Fermi level less than 2.00 eV above the valence-band top its energy is below zero, so it would form until it had pushed the Fermi level back.", "Only the nearest neighbours are listed, so longer bonds may be left out. HSE06 often makes so wide a gap too narrow, by a few tenths of an eV or, in the widest, by over 2 eV, so levels may lie further from one edge or both than is given, and one just inside the true gap may be missed. The edges' error also passes into the formation energies of charged states, and of those with a shallow or localised carrier."]}, "run_times": {"this_property": ["Our DFT code, r²SCAN single point (30 atoms, 24 k-points): 13 s on 4 vCPUs (AMD EPYC).", "Our DFT code, HSE06 single point with band energies (30 atoms, 18 k-points, bands at 3 k-points): 3.0 min on 16 vCPUs (AMD EPYC).", "Our DFT code, r²SCAN single point with band energies (30 atoms, 60 k-points, bands at 4 k-points): 13 s on 16 vCPUs (AMD EPYC).", "Our DFT code, r²SCAN DFPT Γ-point phonons, permittivity and Born charges with their ground state (30 atoms, 24 k-points, further k-points of its own for the field's response): 80 s on 16 vCPUs (AMD EPYC).", "pydefect, finite-size charge corrections, 17 runs: 2 to 4 s each on 4 vCPUs, summing to 48 s.", "Its runs, timed or not, include those on the perfect crystal, and any on an element, but not those behind its hull of competing phases."]}}